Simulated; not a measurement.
{"material": "bilayer Pd₅AlI₂", "family": "bilayers of layered halides, oxides and other crystals", "design": {"layer": "Pd5AlI2"}, "joint": "bilayer Pd₅AlI₂", "method": "Two layers in vacuum, at 0 K, with their atoms and lattice relaxed in r²SCAN+rVV10 (PAW, 500 eV, and 700 eV for the lattice). They are also pressed up to 1.2 Å closer and relaxed again, and the lower minimum is kept. Stiffnesses are those between the layers' centres of mass, with each plane of atoms free to move as a whole, and that for shear is the mean of two directions. The parted layers keep the joint's lattice. Where a crystal has two unlike gaps that alternate, only one is calculated. Band gaps are found on a k-mesh, where any spin–orbit shift is r²SCAN's, and any shift to HSE06 is interpolated from a mesh that may be coarser. Energies and forces have no spin–orbit coupling or dipole correction. No other stacking, magnetic order or charge-density wave is sought.", "check_against_measurements": {"summary": "The gap was compared with those of 43 bulk crystals (Crystallography Open Database), 36 of them with halogens outermost. On the 40 that gave a value it was 0.02 Å too wide on average, and 0.11 Å off in a change between two of them, against 1.0 Å for predicting none. Only three had gaps under 2 Å, which came out about 0.16 Å too narrow, and without them the error is 0.09 Å against 0.46. All but one had at most 8 atoms in a layer's cell, as only half of the list does. The comparison leaves out hydroxides, which are unchecked, and five layers with pnictogens outermost that had been compared earlier, one of which was 1.1 Å wider than its bulk crystal. The stiffnesses were compared with 13 crystals' each, nearly all from a bulk crystal's elastic constants or vibrations, which needn't be a bilayer's. A change in the shear stiffness was off by a factor of 2.3, against 2.7 for predicting none, and one in the normal stiffness by a factor of 2.6, which is no better than predicting none. Without that same pnictogen the factors are 1.5 and 1.9. The work of separation is unchecked.", "properties": {"gap between the layers": {"bar": "met", "least_change_taken_as_resolved": "0.35 Å"}}, "failed": {"normal stiffness": "an error in a change of 0.96 in the logarithm, against a bar of 0.25 and 0.88 for predicting no change"}}, "caution": "Some of these results are doubtful; see the notes after them.", "start": "The layers began as they lie in a measured crystal, of space group 139 (the Crystallography Open Database's entry 1527794; Merker et al., Zeitschrift für anorganische und allgemeine Chemie 462, 49, 1980). Their gap began at 2.63 Å. Once relaxed, they were pressed 1.2 Å closer and relaxed again, which led to the same energy, within 0.002 J/m².", "spins": "The calculation has no spin polarisation, since parallel spins didn't lower the energy of one layer, as it began, by over 5 meV a cell.", "k_mesh": [13, 13], "values": {"normal_stiffness_GPa_per_nm": 47.8, "breathing_mode_per_cm": 18.0, "breathing_mode_share_of_rigid_motion": 1.0, "shear_stiffness_GPa_per_nm": 29.5, "shear_modes_per_cm": [14.1, 14.1], "gap_between_outermost_nuclei_angstrom": 2.708, "nearest_atoms": "I–I", "nearest_distance_angstrom": 3.94, "work_of_separation_J_per_m2": 0.391, "rigid_pull_angstrom_and_J_per_m2": [[-0.3535, 0.0463], [-0.1735, 0.0097], [0.0065, 0.0], [0.1865, 0.0084], [0.3665, 0.028], [0.5465, 0.0539], [0.7265, 0.0827], [0.9065, 0.1121], [1.0865, 0.1406]], "one_layer_as_it_lies_in_the_joint": {"method": "r²SCAN+rVV10 without spin–orbit coupling", "band_gap_eV": 0}, "bilayer": {"method": "r²SCAN+rVV10 without spin–orbit coupling", "band_gap_eV": 0}}, "structure_before_relaxing": {"lattice_angstrom": [[4.052, 0.0, 0.0], [0.0, 4.052, 0.0], [0.0, 0.0, 32.4]], "symbols": ["Pd", "Pd", "Pd", "Pd", "Al", "Pd", "I", "I", "Pd", "Pd", "Pd", "Pd", "Al", "Pd", "I", "I"], "positions_angstrom": [[0.0, 0.0, 11.31], [2.026, 0.0, 13.049], [0.0, 2.026, 13.049], [2.026, 0.0, 9.571], [2.026, 2.026, 11.31], [0.0, 2.026, 9.571], [0.0, 0.0, 14.886], [0.0, 0.0, 7.735], [2.026, 2.026, 21.09], [0.0, 2.026, 22.829], [2.026, 0.0, 22.829], [0.0, 2.026, 19.351], [0.0, 0.0, 21.09], [2.026, 0.0, 19.351], [2.026, 2.026, 24.665], [2.026, 2.026, 17.514]], "layer": [0, 0, 0, 0, 0, 0, 0, 0, 1, 1, 1, 1, 1, 1, 1, 1]}, "structure": {"lattice_angstrom": [[4.038, 0.0, 0.0], [0.0, 4.038, 0.0], [0.0, 0.0, 32.4]], "symbols": ["Pd", "Pd", "Pd", "Pd", "Al", "Pd", "I", "I", "Pd", "Pd", "Pd", "Pd", "Al", "Pd", "I", "I"], "positions_angstrom": [[0.0, 0.0, 11.233], [2.019, 0.0, 12.972], [0.0, 2.019, 12.972], [2.019, 0.0, 9.494], [2.019, 2.019, 11.229], [0.0, 2.019, 9.494], [0.0, 0.0, 14.843], [0.0, 0.0, 7.611], [2.019, 2.019, 21.161], [0.0, 2.019, 22.899], [2.019, 0.0, 22.899], [0.0, 2.019, 19.422], [0.0, 0.0, 21.164], [2.019, 0.0, 19.422], [2.019, 2.019, 24.783], [2.019, 2.019, 17.551]], "layer": [0, 0, 0, 0, 0, 0, 0, 0, 1, 1, 1, 1, 1, 1, 1, 1]}, "notes_on_the_results": {"warnings": ["The lack of a band gap may be false. Many crystals with a partly filled d shell owe theirs to opposed spins, ordered orbitals or a distortion, and none of those was sought."]}, "run_times": ["r²SCAN+rVV10 single points, 2 runs (8 atoms): 17 to 43 s each on 16 vCPUs (Intel Xeon).", "r²SCAN+rVV10 relaxation of the lattice in the DFT code, 2 runs (16 atoms): 114 to 143 s each on 16 vCPUs (AMD EPYC, Intel Xeon).", "r²SCAN+rVV10 relaxation, 3 runs (8 to 16 atoms): 15 to 55 s each on 16 vCPUs (AMD EPYC, Intel Xeon).", "r²SCAN+rVV10 single points, 9 runs (16 atoms): 80 to 808 s each on 16 vCPUs (AMD EPYC, Intel Xeon).", "r²SCAN+rVV10 band edges, 2 runs (8 to 16 atoms): 13 to 16 s each on 16 vCPUs (AMD EPYC, Intel Xeon)."]}